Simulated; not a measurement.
{"formula": "MoNCl3", "space_group": "P-1", "property": "effective masses", "method": {"name": "r²SCAN+rVV10 without spin–orbit coupling or phonons, as the bare bands' conductivity masses, averaged over each edge's carriers at 300 K", "program": "The DFT code and BoltzTraP2 26.3.1"}, "notes": ["A carrier's mass is the harmonic mean over directions.", "The distance to the next band is the least at one k-point, among the states within 0.1 eV of the edge.", "Coordinates of k are in the reciprocal axes of the conventional cell.", "The remaining notes are on the crystal's structure and ground state.", "The gap of a halide in r²SCAN+rVV10 is typically 25 to 35% too narrow, by our tests."], "caution": "Some of these results are doubtful; see the notes after them.", "values": {"electron_mass_mₑ": 9.7, "electron_masses_by_direction_mₑ": {"at 25° from [111]": 5.8, "at 4° from [1−1−1]": 13, "at 17° from [01−1]": 16}, "electron_mass_within_layers_mₑ": 13, "electron_density_of_states_mass_mₑ": 13, "effective_density_of_conduction_states_at_300_K_per_cm3": 1.1e+21, "conduction_bottom_at": "near k = (0.05, −0.15, 0.12)", "distance_to_the_next_conduction_band_eV": 0.01, "hole_mass_mₑ": 6.4, "hole_masses_by_direction_mₑ": {"at 18° from a": 4.0, "at 12° from [111]": 7.1, "at 19° from [01−1]": 13}, "hole_mass_within_layers_mₑ": 7.1, "hole_density_of_states_mass_mₑ": 9.0, "effective_density_of_valence_states_at_300_K_per_cm3": 6.8e+20, "valence_top_at": "near k = (0.33, 0.07, −0.08)", "distance_to_the_next_valence_band_eV": 0.0}, "structure": {"cell": {"a": 7.739, "b": 8.116, "c": 9.103, "alpha": 98.79, "beta": 107.49, "gamma": 110.38}, "sites": [["Mo", "2i", 0.0167, 0.0608, 0.228], ["Mo", "2i", 0.1339, 0.3611, 0.6324], ["N", "2i", 0.0654, 0.2177, 0.3942], ["N", "2i", 0.0633, 0.1723, 0.692], ["Cl", "2i", 0.0794, 0.2371, 0.0559], ["Cl", "2i", 0.1928, 0.6519, 0.4824], ["Cl", "2i", 0.2261, 0.5831, 0.8602], ["Cl", "2i", 0.3157, 0.037, 0.2959], ["Cl", "2i", 0.324, 0.0464, 0.8838], ["Cl", "2i", 0.451, 0.403, 0.6611]], "relaxed_in": "r²SCAN+rVV10", "starting_structure": "a measured one from the Crystallography Open Database"}, "ground_state": {"method": "r²SCAN+rVV10", "program": "dft", "energy_above_hull_meV_per_atom": 123, "magnetic_order": "none"}, "notes_on_the_results": {"notes": ["The conduction band comes within 0.02 eV of its bottom at a point near k = (−0.55, 0.29, 0.24) too.", "HSE06 puts the conduction bottom near k = (−0.55, 0.29, 0.24), so the electrons' masses may differ from these.", "HSE06 puts the valence top near k = (0.4, 0.35, −0.36), so the holes' masses may differ from these."], "on_the_method": {"known_error": "We have no test on bands as narrow as its electrons' and holes', whose masses depend strongly on the functional, and whose real carriers often hop as small polarons."}}, "run_times": {"this_property": ["r²SCAN+rVV10 single point with band energies, 6 runs (20 atoms, 3×3×3 k-mesh): from 7 s (bands at 27 k-points) to 30 s (bands at 320 k-points) on 16 vCPUs (AMD EPYC), summing to 1.9 min.", "BoltzTraP2, band interpolation and Boltzmann transport (20 atoms, 12 bands, 342 irreducible k-points): 11 s on 4 vCPUs (AMD EPYC).", "Together these used 31 vCPU-minutes."]}}